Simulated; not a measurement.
{"formula": "V4Fe3Ru", "space_group": "P4/mmm", "property": "electric field gradients and quadrupole couplings", "method": {"name": "r²SCAN", "program": "dft", "known_error": "In our tests on 74 crystals, none a known magnet or with a U, 83 quadrupole couplings lay typically 10% from the measured ones, but small ones can be far off, and in four salts with nearly degenerate d orbitals Fe's Mössbauer splittings were mostly 1.6 to 3 times too large."}, "notes": ["The gradients are for atoms at rest. Vzz is the tensor's principal value of largest size. A coupling is the size of eQVzz/h, for the isotope's tabulated quadrupole moment Q (Stone, IAEA, INDC(NDS)-0833, 2021). A site's number counts its element's sites in the structure's order.", "The gradients are those of the magnetic state, whose order, uneven filling of the orbitals or slight distortion can give a site a gradient or an asymmetry that the structure's symmetry forbids. Where it makes a site's atoms differ, the largest is given. An NQR line leaves out the hyperfine field of that order, which would split it.", "The remaining notes are on the crystal's structure and ground state.", "r²SCAN puts the magnetic metals Cr, Fe and Co too low in energy beside many of their compounds, so one that has been made can seem unstable, most of all where that element is among its competing phases.", "r²SCAN can give a metal moments that are too large, or that the real one lacks, and can choose the wrong order."], "caution": "Some of these results are doubtful; see the notes after them.", "structure": {"cell": {"a": 4.154, "c": 5.868}, "sites": [["V", "4i", 0, 0.5, 0.2461], ["Fe", "1a", 0, 0, 0], ["Fe", "1b", 0, 0, 0.5], ["Fe", "1c", 0.5, 0.5, 0], ["Ru", "1d", 0.5, 0.5, 0.5]], "relaxed_in": "r²SCAN", "starting_structure": "a calculated one from the Alexandria database"}, "values": {"sites": {"V": {"Vzz_1e21_V_per_m2": 0.14, "asymmetry": 0.16, "Vzz_axis": "at right angles to c", "isotope": "51V", "quadrupole_coupling_size_MHz": 0.182, "highest_NQR_line_MHz": 0.039}, "Fe1": {"Vzz_1e21_V_per_m2": -0.28, "asymmetry": 0.0}, "Fe2": {"Vzz_1e21_V_per_m2": -0.43, "asymmetry": 0.0}, "Fe3": {"Vzz_1e21_V_per_m2": 0.6, "asymmetry": 0.0}, "Ru": {"Vzz_1e21_V_per_m2": 0.78, "asymmetry": 0.0, "isotope": "101Ru", "quadrupole_coupling_size_MHz": 8.71, "highest_NQR_line_MHz": 2.61}}}, "ground_state": {"method": "r²SCAN", "program": "dft", "energy_above_hull_meV_per_atom": 117, "magnetic_order": "ferrimagnetic"}, "notes_on_the_results": {"notes": ["By Löwdin's projections, V's d orbitals hold 3.94 electrons, and dxy + dx²−y² − (dxz + dyz)/2 − dz² is −0.04, with z along the axis of Vzz. These counts move charge from anions to cations, so they compare only between sites with like neighbours, and to about 0.03 electron. A positive imbalance makes Vzz more positive, but uneven p orbitals, which aren't counted, often outweigh it.", "At Fe1, Fe2, Fe3 and Ru, a coarser mesh of k-points may change the gradient by up to a quarter, or by 0.04 × 10²¹ V/m² where it is small."]}, "run_times": {"this_property": ["r²SCAN single point with electric field gradients, 2 runs (8 atoms, spin-polarised): 56 s (3,920 k-points) and 92 s (1,792 k-points) on 16 vCPUs.", "r²SCAN single point (8 atoms, 864 k-points, spin-polarised): 97 s on 4 vCPUs (Intel Xeon).", "Together these used 46 vCPU-minutes."]}}